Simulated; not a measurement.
{"material": "amorphous Si₆₄H₃₆ at 2.053 g/cm³", "family": "covalent amorphous films", "design": {"base": "Si", "second": "H", "second_percent": 36, "third": null, "third_percent": 0, "fourth": null, "fourth_percent": 0, "packing": 96}, "nominal_atomic_percent": {"H": 36.0, "Si": 64.0}, "method": "One cell of this glass, which learned potentials quenched from the melt and DFT then relaxed. One cell's values scatter about the glass's. Springs hindered gas molecules from forming while it was hot, and where there is Si they also hinder any O from bonding to C or H. The density is an input. So fast a quench leaves far more dangling bonds than a real film has, and the composition may really crystallise or unmix. VASP then calculated the cells in r²SCAN+rVV10 at one k-point, without spin. A cell counts as relaxed if no force is over 0.15 eV/Å. A learned potential proposes how the ions follow a strain or a field, and directions in which it slides are pinned. That can leave one cell's modulus a fifth too high. The moduli are Voigt's averages, an upper bound. Neighbours are counted within 0.4 Å of the sum of their covalent radii but not across four-membered rings, and their means are over the atoms other than hydrogen. The mean bond length averages each kind of bond's median, and leaves out bonds to hydrogen. The formation energy is from the elements' crystals and molecules, whose runs had their own cutoff and k-meshes, with no correction. The electrons' responses are plain r²SCAN's. The spectrum is of independent electrons on a finer mesh, with the empty bands raised by HSE06's shift. The index is at 633 nm, from ε∞ in a finite field, with that spectrum's dispersion. A defect's absorption can pull a cell's index below √ε∞.", "check_against_measurements": {"summary": "Against measurements on deposited films, at their measured densities, this method's mean error, and its root-mean-square error in a change, were: Young's modulus 15% high and 31% (9 cases, and 4 with no value); index 31% high and 76% (10 cases, and 7 with no value); dielectric constant κ 4% low and 23% (13 cases, and 1 with no value). Over amorphous materials of all sorts, they were 1% high and 2% for 50 bond lengths, and 1% high and 13% for 53 coordination numbers. The index did no better than predicting no change. No formation energy or thermal conductivity was compared.", "properties": {"Young's modulus": {"bar": "missed, with an error in a change of 31%, against a bar of 22% and 143% for predicting no change", "least_change_taken_as_resolved": "37%"}, "dielectric constant κ": {"bar": "missed, with an error in a change of 23%, against a bar of 15% and 40% for predicting no change", "least_change_taken_as_resolved": "27%"}, "mean bond length": {"bar": "missed, with an error in a change of 2.7% among films, against a bar of 2% and 22% for predicting no change", "least_change_taken_as_resolved": "4%"}, "mean coordination number": {"bar": "missed, with an error in a change of 13% (15% among films), against a bar of 10% and 69% for predicting no change", "least_change_taken_as_resolved": "17%"}}, "failed": {"refractive index": "an error in a change of 76%, against a bar of 3.5% and 18% for predicting no change"}}, "atoms_in_the_cell": {"H": 48, "Si": 85}, "density_g_per_cm3": 2.053, "youngs_modulus_gpa": 78.043, "mean_coordination": 4.0, "mean_bond_length_angstrom": 2.329, "formation_energy_ev_per_atom": 0.185, "pressure_gpa": 3.119, "static_dielectric_constant": 11.196, "refractive_index": 3.489, "bulk_modulus_gpa": 53.683, "shear_modulus_gpa": 31.026, "electronic_dielectric_constant": 9.502, "hse06_gap_between_levels_at_gamma_ev": 0.833, "failures": [], "structure_from_the_learned_potential": {"cubic_cell_side_angstrom": 12.536, "positions_angstrom": {"H": [[2.961, 5.759, 4.921], [2.176, 3.631, 5.701], [10.063, 12.056, 5.595], [12.257, 3.447, 0.426], [1.453, 7.396, 5.802], [11.74, 4.347, 10.336], [5.533, 2.295, 8.646], [4.667, 0.756, 8.782], [7.138, 1.563, 7.456], [8.97, 4.24, 7.782], [4.883, 4.835, 4.374], [3.321, 1.535, 6.579], [11.11, 4.832, 7.267], [2.181, 0.494, 8.367], [8.019, 3.95, 5.455], [0.627, 5.274, 4.889], [11.706, 6.54, 5.156], [10.659, 2.754, 7.994], [6.28, 2.789, 5.903], [0.942, 1.441, 1.486], [10.996, 6.712, 2.369], [0.219, 8.682, 3.78], [5.333, 11.169, 4.097], [9.854, 10.879, 11.084], [1.683, 6.583, 3.001], [12.315, 5.496, 1.612], [8.657, 5.578, 3.901], [7.76, 10.031, 11.988], [9.94, 3.237, 0.117], [8.421, 4.196, 2.315], [12.176, 12.227, 11.354], [9.915, 2.384, 5.812], [0.928, 2.686, 3.209], [11.462, 1.953, 11.205], [1.153, 1.976, 11.843], [3.245, 2.638, 9.194], [1.601, 0.24, 3.495], [7.959, 2.298, 0.546], [10.497, 3.388, 2.455], [3.077, 11.629, 1.18], [0.87, 4.211, 8.825], [10.574, 5.724, 0.572], [12.033, 3.39, 5.519], [4.107, 11.517, 11.322], [1.183, 1.206, 6.59], [10.583, 10.712, 3.802], [4.565, 4.202, 6.293], [6.884, 3.472, 7.362]], "Si": [[5.966, 1.769, 4.886], [5.562, 10.763, 1.142], [5.083, 11.903, 8.529], [11.255, 2.165, 5.219], [4.335, 11.106, 6.56], [10.735, 2.015, 2.985], [8.907, 0.602, 2.884], [7.67, 4.042, 8.473], [1.841, 11.479, 0.357], [8.24, 0.607, 7.177], [11.589, 8.52, 12.1], [0.63, 4.52, 0.894], [1.135, 5.577, 9.362], [11.332, 9.435, 6.459], [2.079, 0.864, 11.514], [9.341, 12.055, 11.853], [9.225, 11.274, 1.496], [12.215, 9.041, 9.884], [8.308, 2.301, 9.972], [10.752, 10.249, 8.566], [8.488, 9.638, 8.95], [1.974, 4.7, 4.686], [10.291, 6.611, 11.949], [9.876, 10.651, 5.12], [5.684, 6.061, 4.622], [12.444, 0.48, 6.35], [7.359, 8.142, 7.534], [4.588, 3.292, 9.165], [7.458, 0.293, 10.745], [6.46, 6.112, 8.508], [1.744, 10.263, 9.5], [4.064, 10.644, 10.107], [3.039, 6.404, 8.346], [1.641, 5.673, 11.657], [4.713, 6.792, 9.918], [10.461, 5.113, 10.233], [8.996, 6.874, 6.518], [7.219, 1.397, 1.487], [3.068, 0.477, 3.474], [7.552, 10.472, 4.585], [9.106, 3.714, 11.517], [5.399, 8.857, 10.547], [11.307, 0.717, 12.008], [8.035, 7.028, 12.188], [1.3, 0.022, 9.467], [3.207, 9.135, 3.504], [1.182, 7.755, 0.077], [2.589, 7.862, 6.639], [2.429, 9.515, 11.834], [7.718, 0.244, 4.89], [4.633, 4.962, 7.571], [2.306, 10.081, 7.195], [11.63, 12.496, 8.513], [10.246, 7.911, 2.82], [7.358, 11.641, 8.747], [0.546, 10.82, 5.872], [2.425, 7.488, 2.071], [5.992, 9.435, 6.032], [1.925, 3.634, 2.624], [4.142, 1.721, 12.328], [8.058, 7.844, 1.885], [7.636, 8.957, 10.964], [10.976, 9.736, 1.466], [4.431, 7.959, 5.19], [10.698, 7.638, 5.143], [4.549, 8.967, 0.119], [4.016, 0.696, 5.564], [3.658, 2.212, 2.032], [5.918, 0.205, 12.5], [5.11, 3.694, 11.392], [4.445, 6.875, 1.135], [4.302, 11.117, 3.012], [9.954, 1.549, 8.511], [7.894, 5.393, 5.16], [1.055, 9.922, 3.829], [12.383, 7.267, 8.416], [3.948, 5.617, 11.791], [6.284, 6.531, 2.495], [7.454, 10.033, 2.255], [7.142, 4.756, 12.131], [12.15, 0.812, 1.65], [10.507, 5.95, 8.05], [7.018, 4.456, 1.898], [0.219, 11.121, 2.001], [5.784, 2.702, 2.763]]}}, "structure_relaxed_by_dft": {"cubic_cell_side_angstrom": 12.536, "positions_angstrom": {"H": [[2.993, 5.755, 4.877], [2.243, 3.604, 5.697], [10.05, 12.079, 5.621], [12.24, 3.423, 0.415], [1.479, 7.379, 5.704], [11.732, 4.349, 10.357], [5.491, 2.256, 8.664], [4.705, 0.75, 8.751], [7.165, 1.595, 7.463], [8.988, 4.18, 7.723], [4.905, 4.799, 4.354], [3.334, 1.524, 6.606], [11.106, 4.819, 7.278], [2.216, 0.459, 8.341], [8.002, 3.949, 5.402], [0.644, 5.248, 4.932], [11.704, 6.526, 5.157], [10.683, 2.761, 8.014], [6.242, 2.815, 5.907], [0.961, 1.449, 1.474], [11.018, 6.717, 2.379], [0.219, 8.712, 3.761], [5.335, 11.231, 4.084], [9.842, 10.859, 11.059], [1.676, 6.614, 3.005], [12.288, 5.51, 1.608], [8.648, 5.636, 3.871], [7.748, 10.041, 11.989], [9.943, 3.229, 0.127], [8.398, 4.173, 2.329], [12.2, 12.17, 11.38], [9.882, 2.405, 5.797], [0.877, 2.662, 3.231], [11.488, 1.92, 11.204], [1.178, 2.036, 11.836], [3.191, 2.706, 9.223], [1.574, 0.248, 3.514], [7.945, 2.313, 0.566], [10.502, 3.426, 2.454], [3.113, 11.642, 1.159], [0.877, 4.16, 8.871], [10.544, 5.714, 0.573], [12.02, 3.42, 5.534], [4.087, 11.502, 11.34], [1.175, 1.27, 6.604], [10.606, 10.76, 3.814], [4.579, 4.19, 6.317], [6.836, 3.452, 7.397]], "Si": [[5.959, 1.78, 4.888], [5.543, 10.754, 1.127], [5.088, 11.888, 8.494], [11.24, 2.192, 5.226], [4.329, 11.083, 6.527], [10.741, 2.049, 2.981], [8.912, 0.617, 2.872], [7.7, 4.028, 8.452], [1.856, 11.512, 0.354], [8.259, 0.626, 7.155], [11.58, 8.526, 12.124], [0.596, 4.511, 0.902], [1.126, 5.547, 9.372], [11.329, 9.452, 6.449], [2.077, 0.898, 11.499], [9.338, 12.039, 11.835], [9.217, 11.284, 1.486], [12.186, 8.972, 9.888], [8.331, 2.295, 9.971], [10.754, 10.23, 8.564], [8.496, 9.634, 8.949], [1.997, 4.685, 4.697], [10.281, 6.609, 11.947], [9.875, 10.676, 5.12], [5.673, 6.044, 4.65], [12.447, 0.52, 6.357], [7.362, 8.143, 7.532], [4.569, 3.291, 9.171], [7.453, 0.29, 10.726], [6.481, 6.1, 8.522], [1.742, 10.25, 9.513], [4.1, 10.646, 10.109], [3.021, 6.37, 8.344], [1.636, 5.639, 11.661], [4.698, 6.778, 9.917], [10.456, 5.119, 10.232], [9.011, 6.871, 6.532], [7.202, 1.397, 1.486], [3.044, 0.49, 3.478], [7.557, 10.476, 4.561], [9.123, 3.71, 11.516], [5.413, 8.84, 10.527], [11.319, 0.679, 12.004], [8.016, 7.02, 12.198], [1.323, 0.016, 9.451], [3.222, 9.147, 3.538], [1.174, 7.729, 0.071], [2.533, 7.84, 6.646], [2.402, 9.519, 11.847], [7.72, 0.26, 4.88], [4.664, 4.968, 7.581], [2.304, 10.065, 7.196], [11.637, 12.475, 8.515], [10.26, 7.918, 2.833], [7.372, 11.646, 8.723], [0.539, 10.862, 5.891], [2.43, 7.511, 2.079], [6.003, 9.426, 6.01], [1.871, 3.626, 2.643], [4.151, 1.715, 12.333], [8.067, 7.839, 1.9], [7.651, 8.955, 10.968], [10.983, 9.754, 1.491], [4.418, 7.929, 5.229], [10.721, 7.651, 5.156], [4.543, 8.957, 0.097], [4.007, 0.693, 5.564], [3.617, 2.225, 2.032], [5.924, 0.189, 12.493], [5.121, 3.688, 11.392], [4.448, 6.875, 1.141], [4.295, 11.136, 3.007], [9.977, 1.54, 8.5], [7.899, 5.409, 5.141], [1.069, 9.945, 3.859], [12.444, 7.269, 8.353], [3.947, 5.607, 11.807], [6.283, 6.545, 2.53], [7.445, 10.031, 2.235], [7.148, 4.737, 12.134], [12.159, 0.831, 1.651], [10.541, 5.964, 8.062], [7.0, 4.468, 1.904], [0.238, 11.138, 2.013], [5.756, 2.702, 2.759]]}}, "run_times": ["melt and quenches on learned NEPs in LAMMPS, and an anneal on PET-MAD-S 1.6, 6 runs (133 to 134 atoms): 6,898 to 7,056 s each on 4 vCPUs (AMD EPYC).", "r²SCAN+rVV10 relaxation in VASP, 6 runs (133 to 134 atoms): 238 to 687 s each on 16 vCPUs (AMD EPYC, Intel Xeon).", "r²SCAN response to a field in VASP, 4 runs (133 to 134 atoms): 935 to 1,169 s each on 16 vCPUs (AMD EPYC).", "r²SCAN+rVV10 force constants in VASP, 4 runs (133 to 134 atoms): 531 to 1,147 s each on 16 vCPUs (AMD EPYC).", "r²SCAN+rVV10 elastic constants in VASP, 6 runs (133 to 134 atoms): 482 to 741 s each on 16 vCPUs (AMD EPYC, Intel Xeon).", "HSE06 levels in VASP, 4 runs (133 to 134 atoms): 66 to 117 s each on 16 vCPUs (AMD EPYC).", "r²SCAN optical spectrum in VASP, 4 runs (133 to 134 atoms): 307 to 432 s each on 16 vCPUs (AMD EPYC, Intel Xeon)."]}